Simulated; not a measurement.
{"formula": "GdPuO4", "space_group": "I4_1/amd", "property": "electric field gradients and quadrupole couplings", "method": {"name": "r²SCAN+U (U = 1 eV on Pu)", "program": "dft", "known_error": "In our tests on 74 crystals, none a known magnet or with a U, 83 quadrupole couplings lay typically 10% from the measured ones, but small ones can be far off, and in four salts with nearly degenerate d orbitals Fe's Mössbauer splittings were mostly 1.6 to 3 times too large."}, "notes": ["The gradients are for atoms at rest. Vzz is the tensor's principal value of largest size. A coupling is the size of eQVzz/h, for the isotope's tabulated quadrupole moment Q (Stone, IAEA, INDC(NDS)-0833, 2021).", "Spin–orbit coupling is left out, which can move the gradients at and beside Gd and Pu. In our tests it moved some heavy elements' by next to nothing, and Bi's in Bi₂Se₃ by over half.", "The gradient at Gd is less sure than the known error says: in our tests on three metals, Gd's was 0.4 to 1.6 times the measured one.", "The gradients are those of the magnetic state, whose order, uneven filling of the orbitals or slight distortion can give a site a gradient or an asymmetry that the structure's symmetry forbids. Where it makes a site's atoms differ, the largest is given. An NQR line leaves out the hyperfine field of that order, which would split it.", "The remaining notes are on the crystal's structure and ground state.", "r²SCAN+U can choose the wrong magnetic order, or give one to a crystal that really has none."], "caution": "Some of these results are doubtful; see the notes after them.", "structure": {"origin_choice": 2, "cell": {"a": 5.376, "c": 10.642}, "sites": [["Gd", "4a", 0, 0.75, 0.125], ["Pu", "4b", 0, 0.25, 0.375], ["O", "16f", 0.2663, 0, 0]], "relaxed_in": "r²SCAN+U (U = 1 eV on Pu)", "starting_structure": "a guess, made by putting other elements into another crystal's structure, and relaxing or resizing it with learned potentials"}, "values": {"sites": {"Gd": {"Vzz_1e21_V_per_m2": 3.96, "asymmetry": 0.0, "isotope": "155Gd", "quadrupole_coupling_size_MHz": 122, "highest_NQR_line_MHz": 60.8}, "Pu": {"Vzz_1e21_V_per_m2": null}, "O": {"Vzz_1e21_V_per_m2": 3.17, "asymmetry": 0.96, "Vzz_axis": "at 34° to its shortest bond (to Pu)", "isotope": "17O", "quadrupole_coupling_size_MHz": 1.96, "highest_NQR_line_MHz": 0.522}}}, "ground_state": {"method": "r²SCAN+U", "program": "dft", "energy_above_hull_meV_per_atom": 5, "magnetic_order": "ferromagnetic"}, "notes_on_the_results": {"notes": ["In 10²¹ V/m², Vzz comes out as −5.42 (asymmetry 0.00) at Pu. That isn't given as a value, since the f shell may be partly filled, and this calculation can't be relied on for which of its orbitals are filled.", "By Löwdin's projections, O's p orbital along the axis of Vzz holds 1.55 electrons, and the two across it 1.64 each on average. These counts move charge from anions to cations, so they compare only between sites with like neighbours, and to about 0.03 electron. In our tests an imbalance of under 0.2 electron followed the gradient poorly.", "Where the asymmetry is near 1, Vzz's sign and axis say little.", "The remaining notes are on the crystal's structure and ground state.", "The ground state's moments on plutonium are the spins alone, without the orbital moments that spin–orbit coupling brings. The real moments on plutonium, and their order, may be quite different, or they may vanish.", "The gap depends on the magnetic order: on the k-points of the final runs in r²SCAN+U, an order with opposed spins at +7.0 meV per Gd or Pu atom has a gap about 0.4 eV wider than the given order's.", "The electrons with a U may settle in several states, and this is the lowest that a search found in this cell."]}, "run_times": {"this_property": ["r²SCAN+U single point with electric field gradients (12 atoms, 8×8×8 k-mesh, spin-polarised): 37 s on 16 vCPUs (Intel Xeon).", "r²SCAN+U single point (12 atoms, 8×8×8 k-mesh, spin-polarised): 39 s on 16 vCPUs (Intel Xeon).", "Together these used 20 vCPU-minutes."]}}